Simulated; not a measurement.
{"series": "Wet etching of SiF₃–H, with 3 further water molecules", "what_changes": "the etchant", "about": "These values are gathered from the members' own records, and the series may have further members that aren't given here. A pair of members is compared in the methods that have both. The methods disagree on it if two put it in opposite orders, each by more than any stated margin, and it's otherwise too close to tell if one is within that margin. Signs are counted likewise. A percentage is null where the mean size is within the margin. Agreement between methods doesn't show that they're right.", "quantities": [{"quantity": "the free-energy barrier at 25 °C, in kJ/mol, as the largest rise from the separate reactants, their complex or an intermediate", "methods_and_checks": ["Each cluster is a free molecule, whose name gives the bond that breaks after a dash, or as atoms 1 and 2 of its SMILES, and one step's rate isn't a film's etch rate. The functionals' values are def2-TZVPD single points by PySCF 2.15.1, in SMD water unless another continuum is named, on B3LYP-D4's structures, which a learned potential proposed, and with B3LYP-D4's vibrations. Any CCSD(T) is Psi4 1.11's DLPNO, with MP2's correction to the basis limit and ωB97M-V's solvation. The separate reactants are the cluster alone, and the etchant with its waters, each at 1 mol/L but for water, which is pure. Every method's barrier is along the path whose top is the lowest found by ωB97M-V, though it may start from a minimum beside that path, and every method's highest free energy is on that same path, which needn't be the lowest by the other methods. These calculations missed their check against measurements. ωB97M-V's barriers are 13 kJ/mol (17%) off on average for molecules in water, and order 49 of 53 clearly different pairs rightly, but its differences are about as far off as the measured ones are large. Against films' etch rates it's 27 kJ/mol (30%) off for Si, Ge and their compounds, and 44 (54%) too low for metals' oxides. It orders only 24 of 35 clear pairs of films rightly, and wrongly makes nitride faster than silica in dilute HF, and Ge slower than Si in H₂O₂.", {"for": ["OH⁻", "H₃O⁺ (hydrolysis)", "water, helped by H₃PO₄", "water, helped by NH₃", "OH⁻ with N(CH₃)₄⁺"], "about": "Water's own path also runs in such a bath, so a barrier above water's doesn't mean that this etchant slows the step."}, {"for": ["H₃O⁺ (hydrolysis)"], "about": "H₃O⁺ has to stay beside the bond, and one of its own few waters attacks, so its barrier is probably higher than in a bath. "}, {"for": ["HF with H₃O⁺", "F⁻ with NH₄⁺", "HF₂⁻ with NH₄⁺", "OH⁻ with N(CH₃)₄⁺", "H₂O₂ with HF, as an oxidant", "H₂O₂ with F⁻, as an oxidant", "H₂O₂ with NH₃, as an oxidant", "H₂O₂ with HCl, as an oxidant", "peracetic acid with HF, as an oxidant", "H₂SO₅, as an oxidant"], "about": "The etchant's parts start together, and the cost of bringing them together from a dilute bath is left out."}, {"for": ["H₂O₂, as an oxidant", "HO₂⁻, as an oxidant", "peracetic acid, as an oxidant", "H₂O₂ with HF, as an oxidant", "H₂O₂ with F⁻, as an oxidant", "H₂O₂ with NH₃, as an oxidant", "H₂O₂ with HCl, as an oxidant", "peracetic acid with HF, as an oxidant", "H₂SO₅, as an oxidant"], "about": "In our oxidations by peroxides, ωB97M-V is on average 14 kJ/mol (about 12% of the barrier) above CCSD(T) at 100 highest saddles whose O–O is over 1.7 Å, by up to 49, but on average level with it at 292 shorter ones. So a barrier with a long O–O is probably too high, and its choice between two mechanisms with unlike O–O lengths is unreliable."}, {"for": ["H₂O₂, as an oxidant", "HO₂⁻, as an oxidant", "peracetic acid, as an oxidant", "H₂O₂ with HF, as an oxidant", "H₂O₂ with F⁻, as an oxidant", "H₂O₂ with NH₃, as an oxidant", "H₂O₂ with HCl, as an oxidant", "peracetic acid with HF, as an oxidant", "H₂SO₅, as an oxidant", "ClO⁻, as an oxidant"], "about": "The products' complex is the lowest oxidised form that was found, which may lie further steps beyond the last saddle."}, {"for": ["ClO⁻, as an oxidant"], "about": "The search sought only the transfer of the oxidant's O, and not of its Cl, which may be much faster."}], "members": [{"member": "water", "note": "Associative.", "ωB97M-V": 64.2, "PBE0-D3(BJ)": 54.6, "r²SCAN-D4": 40.9, "LC-ωPBE-D3(BJ)": 61.9, "CCSD(T)": 74.6, "ωB97M-V in C-PCM": 70.5}, {"member": "OH⁻", "note": "Associative.", "ωB97M-V": 97.7, "PBE0-D3(BJ)": 92.4, "r²SCAN-D4": 78.0, "LC-ωPBE-D3(BJ)": 94.8, "CCSD(T)": 110.1, "ωB97M-V in C-PCM": 109.4}, {"member": "H₃O⁺ (hydrolysis)", "note": "Associative.", "PBE0-D3(BJ)": 106.1, "r²SCAN-D4": 88.3, "LC-ωPBE-D3(BJ)": 105.9, "CCSD(T)": 117.0, "ωB97M-V in C-PCM": 117.1}, {"member": "HF", "note": "Associative.", "ωB97M-V": 48.3, "PBE0-D3(BJ)": 48.2, "r²SCAN-D4": 34.2, "LC-ωPBE-D3(BJ)": 47.8, "CCSD(T)": 59.6, "ωB97M-V in C-PCM": 60.7}, {"member": "F⁻", "note": "Associative.", "ωB97M-V": 76.2, "PBE0-D3(BJ)": 66.2, "r²SCAN-D4": 53.6, "LC-ωPBE-D3(BJ)": 71.2, "CCSD(T)": 88.3, "ωB97M-V in C-PCM": 76.9}, {"member": "HF₂⁻", "note": "Associative. Its record lists a doubt.", "ωB97M-V": 39.4, "PBE0-D3(BJ)": 38.9, "r²SCAN-D4": 32.8, "LC-ωPBE-D3(BJ)": 42.7, "CCSD(T)": 44.5, "ωB97M-V in C-PCM": 39.6}, {"member": "HF with H₃O⁺", "note": "Associative. Its zero leaves out the coming together of HF and H₃O⁺ from a dilute bath, whose free energy is +21 kJ/mol by ωB97M-V at 1 mol/L, from three waters round each.", "ωB97M-V": 71.9, "PBE0-D3(BJ)": 79.5, "r²SCAN-D4": 63.3, "LC-ωPBE-D3(BJ)": 76.5, "CCSD(T)": 81.9, "ωB97M-V in C-PCM": 94.0}, {"member": "F⁻ with NH₄⁺", "note": "Associative. Its zero leaves out the coming together of F⁻ and NH₄⁺ from a dilute bath, whose free energy is −6 kJ/mol by ωB97M-V at 1 mol/L, from three waters round each.", "ωB97M-V": 67.7, "PBE0-D3(BJ)": 60.6, "r²SCAN-D4": 44.7, "LC-ωPBE-D3(BJ)": 61.7, "CCSD(T)": 78.3, "ωB97M-V in C-PCM": 69.0}, {"member": "HF₂⁻ with NH₄⁺", "note": "Associative. Its zero leaves out the coming together of HF₂⁻ and NH₄⁺ from a dilute bath, whose free energy is +11 kJ/mol by ωB97M-V at 1 mol/L, from three waters round each. Its record lists a doubt.", "ωB97M-V": 31.7, "PBE0-D3(BJ)": 33.8, "r²SCAN-D4": 29.2, "LC-ωPBE-D3(BJ)": 33.1, "CCSD(T)": 37.0, "ωB97M-V in C-PCM": 36.6}, {"member": "water, helped by H₃PO₄", "note": "Associative.", "ωB97M-V": 72.8, "PBE0-D3(BJ)": 63.9, "r²SCAN-D4": 59.6, "LC-ωPBE-D3(BJ)": 68.5, "ωB97M-V in C-PCM": 70.9}, {"member": "water, helped by NH₃", "note": "Associative.", "ωB97M-V": 92.2, "PBE0-D3(BJ)": 86.0, "r²SCAN-D4": 70.5, "LC-ωPBE-D3(BJ)": 87.2, "CCSD(T)": 103.5, "ωB97M-V in C-PCM": 94.3}, {"member": "OH⁻ with N(CH₃)₄⁺", "note": "Associative. Its zero leaves out the coming together of C₄H₁₂N⁺ and OH⁻ from a dilute bath, whose free energy is +6 kJ/mol by ωB97M-V at 1 mol/L, from three waters round each. Its record lists a doubt.", "ωB97M-V": 101.0, "PBE0-D3(BJ)": 93.9, "r²SCAN-D4": 81.1, "LC-ωPBE-D3(BJ)": 98.8, "ωB97M-V in C-PCM": 110.2}, {"member": "NH₂O⁻", "note": "Associative.", "ωB97M-V": 49.8, "PBE0-D3(BJ)": 46.5, "r²SCAN-D4": 44.1, "LC-ωPBE-D3(BJ)": 47.7, "CCSD(T)": 57.3, "ωB97M-V in C-PCM": 57.5}, {"member": "H₂O₂, as an oxidant", "note": "Oxidation in several steps.", "ωB97M-V": 77.4, "PBE0-D3(BJ)": 59.1, "r²SCAN-D4": 23.3, "LC-ωPBE-D3(BJ)": 93.4, "CCSD(T)": 79.4, "ωB97M-V in C-PCM": 80.0}, {"member": "HO₂⁻, as an oxidant", "note": "Oxidation in several steps.", "ωB97M-V": 86.6, "PBE0-D3(BJ)": 64.5, "r²SCAN-D4": 28.8, "LC-ωPBE-D3(BJ)": 107.2, "ωB97M-V in C-PCM": 88.5}, {"member": "peracetic acid, as an oxidant", "note": "Oxidation in several steps. Its record lists a doubt.", "ωB97M-V": 74.2, "PBE0-D3(BJ)": 51.5, "r²SCAN-D4": 26.7, "LC-ωPBE-D3(BJ)": 91.8, "CCSD(T)": 68.2, "ωB97M-V in C-PCM": 85.4}, {"member": "H₂O₂ with HF, as an oxidant", "note": "Oxidation in several steps. Its zero leaves out the coming together of HF and H₂O₂ from a dilute bath, whose free energy is +10 kJ/mol by ωB97M-V at 1 mol/L, from three waters round each.", "ωB97M-V": 80.2, "PBE0-D3(BJ)": 62.8, "r²SCAN-D4": 33.2, "LC-ωPBE-D3(BJ)": 96.5, "CCSD(T)": 81.5, "ωB97M-V in C-PCM": 85.3}, {"member": "H₂O₂ with F⁻, as an oxidant", "note": "Oxidation in several steps. Its zero leaves out the coming together of F⁻ and H₂O₂ from a dilute bath, whose free energy is −6 kJ/mol by ωB97M-V at 1 mol/L, from three waters round each.", "ωB97M-V": 75.4, "PBE0-D3(BJ)": 66.2, "r²SCAN-D4": 56.2, "LC-ωPBE-D3(BJ)": 92.1, "CCSD(T)": 81.8, "ωB97M-V in C-PCM": 73.6}, {"member": "H₂O₂ with NH₃, as an oxidant", "note": "Oxidation in several steps. Its zero leaves out the coming together of NH₃ and H₂O₂ from a dilute bath, whose free energy is +3 kJ/mol by ωB97M-V at 1 mol/L, from three waters round each.", "ωB97M-V": 87.5, "LC-ωPBE-D3(BJ)": 108.2, "ωB97M-V in C-PCM": 85.6}, {"member": "H₂O₂ with HCl, as an oxidant", "note": "Oxidation in several steps. Its zero leaves out the coming together of Cl⁻, H₃O⁺ and H₂O₂ from a dilute bath, whose free energy is +42 kJ/mol by ωB97M-V at 1 mol/L, from three waters round each.", "ωB97M-V": 96.0, "PBE0-D3(BJ)": 79.1, "r²SCAN-D4": 44.8, "LC-ωPBE-D3(BJ)": 111.5, "CCSD(T)": 93.2, "ωB97M-V in C-PCM": 107.3}, {"member": "peracetic acid with HF, as an oxidant", "note": "Oxidation in several steps. Its zero leaves out the coming together of C₂H₄O₃ and HF from a dilute bath, whose free energy is +7 kJ/mol by ωB97M-V at 1 mol/L, from three waters round each.", "ωB97M-V": 74.8, "LC-ωPBE-D3(BJ)": 89.6, "ωB97M-V in C-PCM": 86.8}, {"member": "H₂SO₅, as an oxidant", "note": "Oxidation in several steps. Its zero leaves out the coming together of HSO₅⁻ and H₃O⁺ from a dilute bath, whose free energy is +20 kJ/mol by ωB97M-V at 1 mol/L, from three waters round each.", "ωB97M-V": 103.5, "PBE0-D3(BJ)": 83.3, "r²SCAN-D4": 50.1, "LC-ωPBE-D3(BJ)": 117.3, "ωB97M-V in C-PCM": 117.2}, {"member": "ClO⁻, as an oxidant", "note": "Oxidation in several steps.", "r²SCAN-D4": 28.3, "LC-ωPBE-D3(BJ)": 90.9, "ωB97M-V in C-PCM": 67.4}]}, {"quantity": "the path's highest free energy above the separate reactants at 25 °C, in kJ/mol", "methods_and_checks": ["Each cluster is a free molecule, whose name gives the bond that breaks after a dash, or as atoms 1 and 2 of its SMILES, and one step's rate isn't a film's etch rate. The functionals' values are def2-TZVPD single points by PySCF 2.15.1, in SMD water unless another continuum is named, on B3LYP-D4's structures, which a learned potential proposed, and with B3LYP-D4's vibrations. Any CCSD(T) is Psi4 1.11's DLPNO, with MP2's correction to the basis limit and ωB97M-V's solvation. The separate reactants are the cluster alone, and the etchant with its waters, each at 1 mol/L but for water, which is pure. Every method's barrier is along the path whose top is the lowest found by ωB97M-V, though it may start from a minimum beside that path, and every method's highest free energy is on that same path, which needn't be the lowest by the other methods. These calculations missed their check against measurements. ωB97M-V's barriers are 13 kJ/mol (17%) off on average for molecules in water, and order 49 of 53 clearly different pairs rightly, but its differences are about as far off as the measured ones are large. Against films' etch rates it's 27 kJ/mol (30%) off for Si, Ge and their compounds, and 44 (54%) too low for metals' oxides. It orders only 24 of 35 clear pairs of films rightly, and wrongly makes nitride faster than silica in dilute HF, and Ge slower than Si in H₂O₂.", {"for": ["OH⁻", "H₃O⁺ (hydrolysis)", "water, helped by H₃PO₄", "water, helped by NH₃", "OH⁻ with N(CH₃)₄⁺"], "about": "Water's own path also runs in such a bath, so a barrier above water's doesn't mean that this etchant slows the step."}, {"for": ["H₃O⁺ (hydrolysis)"], "about": "H₃O⁺ has to stay beside the bond, and one of its own few waters attacks, so its barrier is probably higher than in a bath. "}, {"for": ["HF with H₃O⁺", "F⁻ with NH₄⁺", "HF₂⁻ with NH₄⁺", "OH⁻ with N(CH₃)₄⁺", "H₂O₂ with HF, as an oxidant", "H₂O₂ with F⁻, as an oxidant", "H₂O₂ with NH₃, as an oxidant", "H₂O₂ with HCl, as an oxidant", "peracetic acid with HF, as an oxidant", "H₂SO₅, as an oxidant"], "about": "The etchant's parts start together, and the cost of bringing them together from a dilute bath is left out."}, {"for": ["H₂O₂, as an oxidant", "HO₂⁻, as an oxidant", "peracetic acid, as an oxidant", "H₂O₂ with HF, as an oxidant", "H₂O₂ with F⁻, as an oxidant", "H₂O₂ with NH₃, as an oxidant", "H₂O₂ with HCl, as an oxidant", "peracetic acid with HF, as an oxidant", "H₂SO₅, as an oxidant"], "about": "In our oxidations by peroxides, ωB97M-V is on average 14 kJ/mol (about 12% of the barrier) above CCSD(T) at 100 highest saddles whose O–O is over 1.7 Å, by up to 49, but on average level with it at 292 shorter ones. So a barrier with a long O–O is probably too high, and its choice between two mechanisms with unlike O–O lengths is unreliable."}, {"for": ["H₂O₂, as an oxidant", "HO₂⁻, as an oxidant", "peracetic acid, as an oxidant", "H₂O₂ with HF, as an oxidant", "H₂O₂ with F⁻, as an oxidant", "H₂O₂ with NH₃, as an oxidant", "H₂O₂ with HCl, as an oxidant", "peracetic acid with HF, as an oxidant", "H₂SO₅, as an oxidant", "ClO⁻, as an oxidant"], "about": "The products' complex is the lowest oxidised form that was found, which may lie further steps beyond the last saddle."}, {"for": ["ClO⁻, as an oxidant"], "about": "The search sought only the transfer of the oxidant's O, and not of its Cl, which may be much faster."}], "members": [{"member": "water", "ωB97M-V": 64.2, "PBE0-D3(BJ)": 54.6, "r²SCAN-D4": 40.9, "LC-ωPBE-D3(BJ)": 61.9, "CCSD(T)": 74.6, "ωB97M-V in C-PCM": 70.5}, {"member": "OH⁻", "ωB97M-V": 32.2, "PBE0-D3(BJ)": 34.3, "r²SCAN-D4": 29.7, "LC-ωPBE-D3(BJ)": 35.1, "CCSD(T)": 40.9, "ωB97M-V in C-PCM": 36.7}, {"member": "H₃O⁺ (hydrolysis)", "PBE0-D3(BJ)": 106.1, "r²SCAN-D4": 88.3, "LC-ωPBE-D3(BJ)": 105.9, "CCSD(T)": 117.0, "ωB97M-V in C-PCM": 117.1}, {"member": "HF", "ωB97M-V": 47.3, "PBE0-D3(BJ)": 48.2, "r²SCAN-D4": 29.5, "LC-ωPBE-D3(BJ)": 47.8, "CCSD(T)": 59.6, "ωB97M-V in C-PCM": 60.7}, {"member": "F⁻", "ωB97M-V": 41.6, "r²SCAN-D4": 28.2, "LC-ωPBE-D3(BJ)": 43.3, "CCSD(T)": 57.7, "ωB97M-V in C-PCM": 39.1}, {"member": "HF₂⁻", "ωB97M-V": 39.4, "PBE0-D3(BJ)": 38.9, "r²SCAN-D4": 32.8, "LC-ωPBE-D3(BJ)": 42.7, "CCSD(T)": 44.5, "ωB97M-V in C-PCM": 39.6}, {"member": "HF with H₃O⁺", "ωB97M-V": 71.9, "PBE0-D3(BJ)": 79.5, "r²SCAN-D4": 63.3, "LC-ωPBE-D3(BJ)": 76.5, "CCSD(T)": 81.9, "ωB97M-V in C-PCM": 94.0}, {"member": "F⁻ with NH₄⁺", "ωB97M-V": 47.8, "PBE0-D3(BJ)": 43.9, "r²SCAN-D4": 36.2, "LC-ωPBE-D3(BJ)": 48.6, "ωB97M-V in C-PCM": 45.7}, {"member": "HF₂⁻ with NH₄⁺", "ωB97M-V": 31.7, "PBE0-D3(BJ)": 33.8, "r²SCAN-D4": 29.2, "LC-ωPBE-D3(BJ)": 33.1, "CCSD(T)": 37.0, "ωB97M-V in C-PCM": 36.6}, {"member": "water, helped by H₃PO₄", "ωB97M-V": 72.8, "PBE0-D3(BJ)": 63.9, "r²SCAN-D4": 55.3, "LC-ωPBE-D3(BJ)": 68.5, "ωB97M-V in C-PCM": 70.9}, {"member": "water, helped by NH₃", "ωB97M-V": 49.7, "PBE0-D3(BJ)": 45.4, "r²SCAN-D4": 31.2, "LC-ωPBE-D3(BJ)": 42.5, "CCSD(T)": 71.8, "ωB97M-V in C-PCM": 59.5}, {"member": "OH⁻ with N(CH₃)₄⁺", "ωB97M-V": 25.3, "PBE0-D3(BJ)": 28.0, "r²SCAN-D4": 23.5, "LC-ωPBE-D3(BJ)": 28.4, "ωB97M-V in C-PCM": 28.2}, {"member": "NH₂O⁻", "ωB97M-V": 45.7, "PBE0-D3(BJ)": 46.5, "r²SCAN-D4": 44.1, "LC-ωPBE-D3(BJ)": 47.7, "CCSD(T)": 48.1, "ωB97M-V in C-PCM": 50.4}, {"member": "H₂O₂, as an oxidant", "ωB97M-V": 77.4, "PBE0-D3(BJ)": 59.1, "r²SCAN-D4": 23.3, "LC-ωPBE-D3(BJ)": 93.4, "CCSD(T)": 79.4, "ωB97M-V in C-PCM": 80.0}, {"member": "HO₂⁻, as an oxidant", "ωB97M-V": 29.8, "PBE0-D3(BJ)": 31.8, "r²SCAN-D4": 27.6, "LC-ωPBE-D3(BJ)": 51.4, "CCSD(T)": 31.2, "ωB97M-V in C-PCM": 34.2}, {"member": "peracetic acid, as an oxidant", "ωB97M-V": 74.2, "PBE0-D3(BJ)": 51.5, "r²SCAN-D4": 26.7, "LC-ωPBE-D3(BJ)": 91.8, "CCSD(T)": 68.2, "ωB97M-V in C-PCM": 85.4}, {"member": "H₂O₂ with HF, as an oxidant", "ωB97M-V": 80.2, "PBE0-D3(BJ)": 62.8, "r²SCAN-D4": 31.8, "LC-ωPBE-D3(BJ)": 96.5, "CCSD(T)": 81.5, "ωB97M-V in C-PCM": 85.3}, {"member": "H₂O₂ with F⁻, as an oxidant", "ωB97M-V": 55.2, "PBE0-D3(BJ)": 49.2, "r²SCAN-D4": 34.6, "LC-ωPBE-D3(BJ)": 78.8, "CCSD(T)": 66.0, "ωB97M-V in C-PCM": 49.6}, {"member": "H₂O₂ with NH₃, as an oxidant", "ωB97M-V": 52.6, "LC-ωPBE-D3(BJ)": 72.6, "ωB97M-V in C-PCM": 56.7}, {"member": "H₂O₂ with HCl, as an oxidant", "ωB97M-V": 96.0, "PBE0-D3(BJ)": 79.1, "r²SCAN-D4": 44.8, "LC-ωPBE-D3(BJ)": 111.5, "CCSD(T)": 93.2, "ωB97M-V in C-PCM": 107.3}, {"member": "peracetic acid with HF, as an oxidant", "ωB97M-V": 72.3, "LC-ωPBE-D3(BJ)": 88.6, "ωB97M-V in C-PCM": 86.8}, {"member": "H₂SO₅, as an oxidant", "ωB97M-V": 103.5, "PBE0-D3(BJ)": 83.3, "r²SCAN-D4": 50.1, "LC-ωPBE-D3(BJ)": 117.3, "ωB97M-V in C-PCM": 117.2}, {"member": "ClO⁻, as an oxidant", "ωB97M-V": 38.0, "PBE0-D3(BJ)": 31.9, "r²SCAN-D4": 28.3, "LC-ωPBE-D3(BJ)": 62.0, "ωB97M-V in C-PCM": 32.3}]}, {"quantity": "the free energy of the whole reaction with the neutral reagent, between separate molecules with no explicit water at 25 °C, in kJ/mol", "methods_and_checks": ["Each cluster is a free molecule, whose name gives the bond that breaks after a dash, or as atoms 1 and 2 of its SMILES, and one step's rate isn't a film's etch rate. The functionals' values are def2-TZVPD single points by PySCF 2.15.1, in SMD water unless another continuum is named, on B3LYP-D4's structures, which a learned potential proposed, and with B3LYP-D4's vibrations. Any CCSD(T) is Psi4 1.11's DLPNO, with MP2's correction to the basis limit and ωB97M-V's solvation. The separate reactants are the cluster alone, and the etchant with its waters, each at 1 mol/L but for water, which is pure.", "Against eight measured equilibria, ωB97M-V's net reactions are 28 kJ/mol (109%) too favourable for the four in which HF replaces a borate's OH, and 6 (47%) off on average for the rest.", {"for": ["HF"], "about": "Against the NBS tables (Wagman et al., J. Phys. Chem. Ref. Data 11, Suppl. 2, 1982), ωB97M-V in SMD hydrates a lone HF 14 kJ/mol (43%) too weakly, and a water 4 kJ/mol (16%) too strongly, which by itself makes the side with HF too high."}], "members": [{"member": "water", "ωB97M-V": -84.9, "PBE0-D3(BJ)": -79.1, "r²SCAN-D4": -93.1, "LC-ωPBE-D3(BJ)": -80.9, "CCSD(T)": -85.4, "ωB97M-V in C-PCM": -92.8}, {"member": "HF", "ωB97M-V": -96.7, "PBE0-D3(BJ)": -89.9, "r²SCAN-D4": -107.9, "LC-ωPBE-D3(BJ)": -90.4, "CCSD(T)": -99.8, "ωB97M-V in C-PCM": -102.1}, {"member": "H₂O₂, as an oxidant", "ωB97M-V": -442.5, "PBE0-D3(BJ)": -437.4, "r²SCAN-D4": -442.3, "LC-ωPBE-D3(BJ)": -442.9, "CCSD(T)": -455.8, "ωB97M-V in C-PCM": -440.4}, {"member": "peracetic acid, as an oxidant", "ωB97M-V": -445.8, "PBE0-D3(BJ)": -438.4, "r²SCAN-D4": -436.2, "LC-ωPBE-D3(BJ)": -447.3, "CCSD(T)": -456.4, "ωB97M-V in C-PCM": -441.8}, {"member": "H₂SO₅, as an oxidant", "ωB97M-V": -464.6, "PBE0-D3(BJ)": -459.5, "r²SCAN-D4": -456.9, "LC-ωPBE-D3(BJ)": -468.6, "CCSD(T)": -475.6, "ωB97M-V in C-PCM": -461.7}], "agreement": {"margin": 4.0, "all methods": {"on_each_member's_sign": {"agree": 5, "disagree": 0}, "on_each_pair's_order": {"agree": 9, "disagree": 1}}, "PBE0-D3(BJ) against ωB97M-V": {"on_each_member's_sign": {"agree": 5, "disagree": 0}, "on_each_pair's_order": {"agree": 9, "disagree": 0, "too_close_to_tell": 1}, "mean_difference": 6.04, "mean_absolute_difference_as_percent_of_the_mean_size": 2.0, "mean_absolute_difference_in_changes_between_members_as_percent_of_their_mean_size": 0.6}, "r²SCAN-D4 against ωB97M-V": {"on_each_member's_sign": {"agree": 5, "disagree": 0}, "on_each_pair's_order": {"agree": 9, "disagree": 0, "too_close_to_tell": 1}, "mean_difference": -0.38, "mean_absolute_difference_as_percent_of_the_mean_size": 2.4, "mean_absolute_difference_in_changes_between_members_as_percent_of_their_mean_size": 5.2}, "LC-ωPBE-D3(BJ) against ωB97M-V": {"on_each_member's_sign": {"agree": 5, "disagree": 0}, "on_each_pair's_order": {"agree": 9, "disagree": 0, "too_close_to_tell": 1}, "mean_difference": 0.88, "mean_absolute_difference_as_percent_of_the_mean_size": 1.1, "mean_absolute_difference_in_changes_between_members_as_percent_of_their_mean_size": 2.4}, "CCSD(T) against ωB97M-V": {"on_each_member's_sign": {"agree": 5, "disagree": 0}, "on_each_pair's_order": {"agree": 9, "disagree": 0, "too_close_to_tell": 1}, "mean_difference": -7.7, "mean_absolute_difference_as_percent_of_the_mean_size": 2.5, "mean_absolute_difference_in_changes_between_members_as_percent_of_their_mean_size": 3.0}, "ωB97M-V in C-PCM against ωB97M-V": {"on_each_member's_sign": {"agree": 5, "disagree": 0}, "on_each_pair's_order": {"agree": 9, "disagree": 0, "too_close_to_tell": 1}, "mean_difference": -0.86, "mean_absolute_difference_as_percent_of_the_mean_size": 1.5, "mean_absolute_difference_in_changes_between_members_as_percent_of_their_mean_size": 2.9}}}]}